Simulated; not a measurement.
{"formula": "Sc2CrMn3", "space_group": "P6_3/mmc", "property": "plasma frequency and Fermi velocity", "method": {"name": "r²SCAN", "program": "The DFT code and BoltzTraP2 26.3.1", "known_error": "In our tests on 28 metals, its plasma frequencies missed the measured ones by 13% in the median and were mostly too high, most of all in the magnets Fe and FeSn, at 1.7 and 2.6 times the measured."}, "notes": ["BoltzTraP2 interpolated the bands from 594 irreducible k-points. The sums over the Fermi surface are at 300 K, without spin–orbit coupling, averaged over magnetic domains. The plasma frequency is Drude's, unscreened. All electrons are taken to have one mean free path λ, which isn't calculated. Correlations that make electrons heavier are left out.", "These are the figures of the magnetic order that is given, and can change much with that order.", "The remaining notes are on the crystal's structure and ground state.", "r²SCAN puts the magnetic metals Cr, Fe and Co too low in energy beside many of their compounds, so one that has been made can seem unstable, most of all where that element is among its competing phases.", "r²SCAN can give a metal moments that are too large, or that the real one lacks, and can choose the wrong order.", "r²SCAN's large moments on Mn made several metals' volumes over 5% too large in our tests."], "caution": "The crystal's structure or ground state is in some doubt; see the notes after the results.", "structure": {"cell": {"a": 5.285, "c": 8.587}, "sites": [["Sc", "4f", "1/3", "2/3", 0.0703], ["Cr", "2a", 0, 0, 0], ["Mn", "6h", 0.83, 0.66, 0.25]], "relaxed_in": "r²SCAN", "starting_structure": "a calculated one from the Alexandria database"}, "values": {"plasma_frequency_eV": 1.27, "rms_fermi_velocity_1e5_m_per_s": 1.04, "resistivity_times_mean_free_path_1e-16_ohm_m2": 35.6, "lowest_plasma_frequency_eV": 1.15, "highest_plasma_frequency_eV": 1.32, "resistivity_times_mean_free_path_along_best_axis_1e-16_ohm_m2": 35.2, "resistivity_times_mean_free_path_along_worst_axis_1e-16_ohm_m2": 36.4}, "ground_state": {"method": "r²SCAN", "program": "dft", "energy_above_hull_meV_per_atom": 7, "magnetic_order": "antiferromagnetic"}, "notes_on_the_results": {"notes": ["The plasma frequency is 1.32 eV in the ab plane and 1.15 along c, with a root mean square of 1.27. On their own k-mesh, these sums have 0.98 states per eV and atom at the Fermi level.", "The resistivity times λ is 35.2 × 10⁻¹⁶ Ω m² in the ab plane and 36.4 along c, with a harmonic mean of 35.6.", "The remaining notes are on the crystal's structure and ground state.", "A non-collinear magnetic order, of which none was calculated, is likely to be lower.", "In its magnetic order, a distortion strains the crystal by up to 0.6% and shifts atoms by up to 0.09 Å, which is averaged out in the structure that is given."]}, "run_times": {"this_property": ["r²SCAN single point with band energies, 11 runs (24 atoms, 224 k-points, spin-polarised): from 62 s (bands at 45 k-points) to 2.7 min (bands at 160 k-points) on 16 vCPUs (AMD EPYC), summing to 23 min.", "BoltzTraP2, band interpolation and Boltzmann transport, 4 runs (24 atoms, 32 bands): from 5 s (45 irreducible k-points) to 8 s (594 irreducible k-points) on 4 vCPUs (AMD EPYC), summing to 24 s.", "Together these used 6.1 vCPU-hours."]}}